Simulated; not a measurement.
{"formula": "Ti2CS", "space_group": "P6_3/mmc", "property": "surface energy and work function", "of": {"face": "(1 0 -1 1)", "terminations": ["Ti, with C at 1.16 Å beneath it as cut", "S, with Ti at 0.49 Å and C at 1.12 Å beneath it as cut"]}, "method": {"name": "r²SCAN on a slab", "program": "dft", "known_error": "In our r²SCAN tests, work functions were 0.2 eV too low on average and up to 0.7 (37 faces of 16 crystals), and five elements' mean surface energies within 21% of measurement; compounds' are untested."}, "notes": ["The surface stress is rough: in our test on one face of a metal, it went from 0.8 to 1.9 N/m with the mesh and the thickness.", "The cut isn't flat, but goes round some atoms.", "The cut breaks 35.1 Ti–Ti (2.89 to 3.39 Å), 13.5 Ti–S (2.51 Å) and 10.8 Ti–C (2.16 Å) bonds per nm², for the two new faces together.", "The slab's two sides differ, so its energy and stress are their means, and any pair of numbers is in the order of the terminations.", "The slab is bare and stoichiometric. A learned potential (PET-OMat) chose its cut and starting positions, from which r²SCAN relaxed it, with its middle held. A reconstruction may have been missed, and no other thickness was tried."], "values": {"mean_surface_energy_J_per_m2": 2.05, "work_function_eV": [3.13, 4.15], "mean_tensile_surface_stress_averaged_over_directions_N_per_m": 1.4, "outer_atoms_move_out_from_slab_middle_A": [{"Ti": -0.29}, {"S": 0.09}]}, "structure": {"cell": {"a": 3.203, "c": 11.222}, "sites": [["Ti", "4f", "1/3", "2/3", 0.599], ["C", "2a", 0, 0, 0], ["S", "2c", "1/3", "2/3", 0.25]], "relaxed_in": "r²SCAN", "starting_structure": "a measured one from the Crystallography Open Database", "slab": {"atoms": 32, "thickness_A": 10.8, "surface_cell": {"a": 3.2, "b": 11.67, "gamma": 82.1}}}, "ground_state": {"method": "r²SCAN", "program": "dft", "energy_above_hull_meV_per_atom": 0, "magnetic_order": "none"}, "run_times": {"this_property": ["The learned potential PET-OMat, first guess at the structure, which DFT may not use (8 atoms): 12 s on 4 vCPUs (AMD EPYC).", "The learned potential PET-OMat, screening and relaxations of candidate slabs, 3 runs (at most 112 atoms): from 46 s (1 face) to 3.7 min (13 faces) on 16 vCPUs, summing to 5.3 min.", "r²SCAN relaxation in a fixed cell (32 atoms, 48 k-points, cell with vacuum, 5 steps): 20 s on 16 vCPUs (AMD EPYC).", "r²SCAN relaxation in a fixed cell (16 atoms, 84 k-points, cell with vacuum, 5 steps): 89 s on 4 vCPUs (Intel Xeon Platinum 8124M).", "r²SCAN relaxation in a fixed cell (32 atoms, 48 k-points, cell with vacuum, 6 steps): 7 s on one H100 GPU.", "r²SCAN single point (32 atoms, 85 k-points, cell with vacuum): 16 s on 16 vCPUs (AMD EPYC).", "r²SCAN single point, 5 runs: from 52 s (8 atoms, 2,040 k-points) to 10 min (32 atoms, 85 k-points, cell with vacuum) on 4 vCPUs (Intel Xeon), summing to 16 min.", "Together these used 2.8 vCPU-hours and 7 s of an H100.", "These runs were for 3 cuts of its faces together."]}}